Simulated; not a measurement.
{"series": "Reduction of Ru(IV) with 1 × L, at a net charge of +3, to Ru(III), with no proton", "what_changes": "the ligand L", "about": "These values are gathered from the members' own records, and the series may have further members that aren't given here. A pair of members is compared in the methods that have both. The methods disagree on it if two put it in opposite orders, each by more than any stated margin, and it's otherwise too close to tell if one is within that margin. Signs are counted likewise. A percentage is null where the mean size is within the margin. Agreement between methods doesn't show that they're right.", "quantities": [{"quantity": "standard potential against the hydrogen electrode, in V, with 12 outer waters", "methods_and_checks": ["Single points in def2-TZVPD and SMD water, with any CCSD(T) in a local approximation (DLPNO) and near its basis limit, on B3LYP-D4's structures and vibrations of the lowest forms that a learned potential proposed, at 25 °C. Any CCSD(T) has ωB97M-V's outer waters. All methods share their arrangements, which scatter by about 6 kJ/mol a solute, so small differences between members may be chance. Against 76 potentials that were measured, or follow from measured constants, ωB97M-V's values with 12 outer waters were 0.20 V off on average (34% of their mean size), with a mean error of +0.12. The other methods' average misses were: PBE0-D3(BJ) 0.19, r²SCAN-D4 0.31, CCSD(T) 0.08 (on 12). Between like-charged cases that differ only in the ion or the ligand, the 104 changes were off by 35% of their measured mean size, and 96% of the 83 of 0.2 V or more had the right sign. Within one oxidation state, the 46 changes were off by 14% of their measured mean size, and 100% of the 35 of 0.2 V or more had the right sign. The check of ωB97M-V, whose marks were 0.3 V, 50% and 85%, was passed."], "members": [{"member": "fluoride", "note": "[RuF(H₂O)₅]³⁺ + e⁻ ⇌ [RuF(H₂O)₅]²⁺.", "ωB97M-V": 1.61, "PBE0-D3(BJ)": 1.21, "r²SCAN-D4": 0.74}, {"member": "peroxide", "note": "[Ru(HO₂)(H₂O)₅]³⁺ + e⁻ ⇌ [Ru(HO₂)(H₂O)₅]²⁺. For a cluster of [Ru(HO₂)(H₂O)₅]³⁺: Its HO₂ has a spin population of 0.7 in ωB97M-V, and so is largely a radical. The centre's oxidation state is only formal. Its record lists a doubt.", "ωB97M-V": 1.54, "PBE0-D3(BJ)": 1.3, "r²SCAN-D4": 0.94}], "agreement": {"margin": 0.05, "all methods": {"on_each_member's_sign": {"agree": 2, "disagree": 0}, "on_each_pair's_order": {"agree": 0, "disagree": 1}}, "PBE0-D3(BJ) against ωB97M-V": {"on_each_member's_sign": {"agree": 2, "disagree": 0}, "on_each_pair's_order": {"agree": 0, "disagree": 1}, "mean_difference": -0.32, "mean_absolute_difference_as_percent_of_the_mean_size": 20.3, "mean_absolute_difference_in_changes_between_members_as_percent_of_their_mean_size": 228.6}, "r²SCAN-D4 against ωB97M-V": {"on_each_member's_sign": {"agree": 2, "disagree": 0}, "on_each_pair's_order": {"agree": 0, "disagree": 1}, "mean_difference": -0.735, "mean_absolute_difference_as_percent_of_the_mean_size": 46.7, "mean_absolute_difference_in_changes_between_members_as_percent_of_their_mean_size": 385.7}}}, {"quantity": "standard potential against the hydrogen electrode, in V, with no outer waters", "methods_and_checks": ["Single points in def2-TZVPD and SMD water, with any CCSD(T) in a local approximation (DLPNO) and near its basis limit, on B3LYP-D4's structures and vibrations of the lowest forms that a learned potential proposed, at 25 °C. Each species' form was chosen by ωB97M-V, allowing for outer waters, and so needn't be its lowest without them, or in another method. Against 76 potentials that were measured, or follow from measured constants, ωB97M-V's values with no outer waters were 0.47 V off on average (83% of their mean size), with a mean error of +0.43. The other methods' average misses were: PBE0-D3(BJ) 0.36, r²SCAN-D4 0.27, LC-ωPBE-D3(BJ) 0.44, CCSD(T) 0.29 (on 12). Between like-charged cases that differ only in the ion or the ligand, the 104 changes were off by 29% of their measured mean size, and 99% of the 83 of 0.2 V or more had the right sign. Within one oxidation state, the 46 changes were off by 18% of their measured mean size, and 100% of the 35 of 0.2 V or more had the right sign. The check of ωB97M-V, whose marks were 0.3 V, 50% and 85%, was missed."], "members": [{"member": "fluoride", "note": "[RuF(H₂O)₅]³⁺ + e⁻ ⇌ [RuF(H₂O)₅]²⁺.", "ωB97M-V": 2.71, "PBE0-D3(BJ)": 2.26, "r²SCAN-D4": 1.86, "LC-ωPBE-D3(BJ)": 2.42}, {"member": "peroxide", "note": "[Ru(HO₂)(H₂O)₅]³⁺ + e⁻ ⇌ [Ru(HO₂)(H₂O)₅]²⁺. For [Ru(HO₂)(H₂O)₅]³⁺: Its HO₂ has a spin population of 0.8 in ωB97M-V, and so is largely a radical. The centre's oxidation state is only formal. Its record lists a doubt.", "ωB97M-V": 2.19, "PBE0-D3(BJ)": 1.84, "r²SCAN-D4": 1.63, "LC-ωPBE-D3(BJ)": 1.91}], "agreement": {"margin": 0.05, "all methods": {"on_each_member's_sign": {"agree": 2, "disagree": 0}, "on_each_pair's_order": {"agree": 1, "disagree": 0}}, "PBE0-D3(BJ) against ωB97M-V": {"on_each_member's_sign": {"agree": 2, "disagree": 0}, "on_each_pair's_order": {"agree": 1, "disagree": 0}, "mean_difference": -0.4, "mean_absolute_difference_as_percent_of_the_mean_size": 16.3, "mean_absolute_difference_in_changes_between_members_as_percent_of_their_mean_size": 19.2}, "r²SCAN-D4 against ωB97M-V": {"on_each_member's_sign": {"agree": 2, "disagree": 0}, "on_each_pair's_order": {"agree": 1, "disagree": 0}, "mean_difference": -0.705, "mean_absolute_difference_as_percent_of_the_mean_size": 28.8, "mean_absolute_difference_in_changes_between_members_as_percent_of_their_mean_size": 55.8}, "LC-ωPBE-D3(BJ) against ωB97M-V": {"on_each_member's_sign": {"agree": 2, "disagree": 0}, "on_each_pair's_order": {"agree": 1, "disagree": 0}, "mean_difference": -0.285, "mean_absolute_difference_as_percent_of_the_mean_size": 11.6, "mean_absolute_difference_in_changes_between_members_as_percent_of_their_mean_size": 1.9}}}]}